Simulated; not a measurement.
{"formula": "ZrSe2", "space_group": "P-3m1", "property": "effective masses", "method": {"name": "r²SCAN+rVV10 without spin–orbit coupling or phonons, as the bare bands' conductivity masses, averaged over each edge's carriers at 300 K", "program": "The DFT code and BoltzTraP2 26.3.1", "known_error": "In our tests against HSE06 with spin–orbit coupling, r²SCAN's mean masses were 8% off for the electrons of 12 semiconductors and 13% off for the holes of nine, which were mostly too light."}, "notes": ["A carrier's mass is the harmonic mean over directions.", "The distance to the next band is the least at one k-point, among the states within 0.1 eV of the edge."], "caution": "The crystal's structure or ground state is in some doubt; see the notes after the results.", "structure": {"cell": {"a": 3.788, "c": 6.183}, "sites": [["Zr", "1a", 0, 0, 0], ["Se", "2d", "1/3", "2/3", 0.2537]], "relaxed_in": "r²SCAN+rVV10", "starting_structure": "a calculated one from the Materials Project"}, "values": {"electron_mass_mₑ": 0.56, "electron_masses_by_direction_mₑ": {"in the ab plane": 0.43, "along c": 1.4}, "electron_density_of_states_mass_mₑ": 1.7, "effective_density_of_conduction_states_at_300_K_per_cm3": 5.4e+19, "conduction_bottom_at": "L", "distance_to_the_next_conduction_band_eV": 2.1, "hole_mass_mₑ": 0.54, "hole_masses_by_direction_mₑ": {"in the ab plane": 1.9, "along c": 0.22}, "hole_density_of_states_mass_mₑ": 1.9, "effective_density_of_valence_states_at_300_K_per_cm3": 6.3e+19, "valence_top_at": "Γ", "distance_to_the_next_valence_band_eV": 0.0}, "ground_state": {"method": "r²SCAN+rVV10", "program": "dft", "energy_above_hull_meV_per_atom": 0, "magnetic_order": "none"}, "notes_on_the_results": {"notes": ["The remaining notes are on the crystal's structure and ground state.", "At its size, the gap in r²SCAN+rVV10 is typically 20 to 40% too narrow, by our tests, and can be under half the real one."]}, "run_times": {"this_property": ["r²SCAN+rVV10 single point with band energies, 6 runs (3 atoms, 320 k-points): from 2 s (bands at 1 k-point) to 5 s (bands at 320 k-points) on 4 vCPUs (AMD EPYC), summing to 22 s.", "BoltzTraP2, band interpolation and Boltzmann transport (3 atoms, 4 bands, 584 irreducible k-points): 15 s on 4 vCPUs (AMD EPYC).", "Together these used 2.5 vCPU-minutes."]}}